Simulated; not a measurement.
{"formula": "Ti4TaNb", "space_group": "P-1", "property": "relaxed structure and formation energy", "method": {"name": "r²SCAN", "program": "dft", "known_error": "On alloys and other crystals with few anions or none in our tests, it missed measured formation enthalpies by 0.05 eV per atom and volumes by 1.5% on average. Its competing phases and elements may have used any of our builds. Put on one zero, their energies agreed within 0.13 meV per atom in nine of ten, but about one magnetic run in fifty ended in another state."}, "notes": ["The values with spin–orbit coupling rest on a further run, with no atom moved. All the others leave it out.", "The hull is built from a list of measured and predicted phases of these elements, in the same method. Most of those were relaxed by a learned potential and then loosely by DFT, which in a few left the potential's cell as it was.", "In our tests the cohesive energies of 22 transition metals missed by 0.4 eV per atom on average, and a compound carries its elements' errors in proportion.", "The states at the Fermi level are averaged over about 0.1 eV.", "A label such as Ti1 counts that element's sites, in the structure's order.", "The formation energy is relative to ω-Ti (lower in r²SCAN than its usual form), bcc Ta and bcc Nb.", "Our list of phases has no other structure of this formula, so none was compared."], "structure": {"cell": {"a": 4.751, "b": 7.134, "c": 7.268, "alpha": 65.38, "beta": 71.85, "gamma": 73.74}, "sites": [["Ti", "2i", 0.0863, 0.2898, 0.1246], ["Ti", "2i", 0.0868, 0.8657, 0.3923], ["Ti", "2i", 0.2331, 0.4432, 0.624], ["Ti", "2i", 0.3398, 0.6302, 0.1222], ["Ta", "2i", 0.4932, 0.7911, 0.6432], ["Nb", "2i", 0.2976, 0.041, 0.875]], "relaxed_in": "r²SCAN", "before_relaxation": {"source": "a calculated one from the Alexandria database", "space_group": "P-1", "cell": {"a": 4.723, "b": 7.117, "c": 7.308, "alpha": 65.85, "beta": 72.25, "gamma": 73.83}, "sites": [["Ti", "2i", 0.0816, 0.2915, 0.1275], ["Ti", "2i", 0.0922, 0.867, 0.3874], ["Ti", "2i", 0.2306, 0.4478, 0.6269], ["Ti", "2i", 0.3415, 0.6285, 0.121], ["Ta", "2i", 0.4995, 0.7889, 0.6372], ["Nb", "2i", 0.2963, 0.0411, 0.8762]]}}, "values": {"formation_energy_eV_per_atom": 0.078, "energy_above_hull_meV_per_atom": 80, "cohesive_energy_eV_per_atom": 5.44, "band_gap_eV": 0.0, "states_at_fermi_level_per_eV_per_atom": 1.29, "unenhanced_sommerfeld_coefficient_mJ_per_K2_per_mol_of_atoms": 3.05, "density_g_per_cm3": 7.37, "volume_Å3_per_atom": 17.46, "magnetic_order": "none", "formation_energy_with_spin_orbit_eV_per_atom": 0.076, "band_gap_with_spin_orbit_eV": 0.0, "states_at_fermi_level_with_spin_orbit_per_eV_per_atom": 1.3, "dimensions_of_bonding": 3, "is_polar": false, "nearest_neighbours_Å": {"Ti–Nb": 2.67, "Ti–Ti": 2.72, "Ta–Nb": 2.74, "Ti–Ta": 2.79}, "neighbours": {"Ti1": "2 Ta at 2.80 and 2.82 Å, 8 Ti at 2.82 to 3.23 Å and 3 Nb (1 at 2.83, 1 at 3.20 and 1 at 3.36 Å)", "Ti2": "7 Ti at 2.76 to 3.36 Å, 3 Nb (1 at 2.83, 1 at 3.04 and 1 at 3.34 Å) and 4 Ta at 2.85 to 3.45 Å", "Ti3": "1 Nb at 2.67 Å, 10 Ti at 2.72 to 3.36 Å and 2 Ta at 2.86 and 3.13 Å", "Ti4": "3 Nb (1 at 2.71, 1 at 3.27 and 1 at 3.29 Å), 2 Ta at 2.79 and 3.09 Å and 8 Ti at 2.82 to 3.24 Å", "Ta": "2 Nb at 2.74 and 3.34 Å, 10 Ti at 2.79 to 3.45 Å and 1 Ta at 2.84 Å", "Nb": "10 Ti at 2.67 to 3.36 Å, 2 Ta at 2.74 and 3.34 Å and 2 Nb at 2.83 and 2.91 Å"}, "lowest_mixture_of_other_formulas": [{"formula": "Ti", "share_of_atoms": 0.667}, {"formula": "Ta2Nb3", "space_group": "C2/m", "share_of_atoms": 0.278, "formation_energy_eV_per_atom": -0.005, "structure_is_by_analogy": true}, {"formula": "Ta", "space_group": "P-42_1m", "share_of_atoms": 0.056, "formation_energy_eV_per_atom": -0.01, "lies_below_the_elements_reference": true, "structure_is_from": "the Materials Project"}], "energy_above_that_mixture_meV_per_atom": 80}, "notes_on_the_results": {"notes": ["DFT reaches this structure both by itself and after a learned potential has taken the relaxation's first steps. No distortion of lower symmetry was looked for, except any that an order of spins or orbitals brings, so the crystal may be unstable against one.", "No lower state came from starting with parallel or opposed spins."]}, "run_times": {"relaxation_and_ground_state": ["The learned potential PET-MAD, first guess at the structure, which DFT may not use (12 atoms): 16 s on 4 vCPUs (AMD EPYC).", "r²SCAN single point (12 atoms, 48 k-points, spin-polarised): 7.3 min on 4 vCPUs (AMD EPYC).", "r²SCAN relaxation, 4 runs (12 atoms): from 15 s (72 k-points, 8 steps) to 2.2 min (210 k-points, spin-polarised, 11 steps) on 16 vCPUs (AMD EPYC), summing to 4.8 min.", "r²SCAN single point (12 atoms, 45 k-points, spin-polarised): 45 s on 4 vCPUs (AMD EPYC).", "r²SCAN single point, 20 runs (12 atoms): from 11 s (240 k-points, light settings) to 80 s (240 k-points, spin-polarised, light settings) on 16 vCPUs, summing to 14 min.", "r²SCAN single point with band energies (12 atoms, 240 k-points, bands at 584 k-points): 35 s on 16 vCPUs (Intel Xeon).", "r²SCAN single point with density of states (12 atoms, 96 k-points, 768-point k-mesh for the density of states): 17 s on 16 vCPUs (Intel Xeon).", "r²SCAN+SOC single point with density of states (12 atoms, 96 k-points, 768-point k-mesh for the density of states): 91 s on 16 vCPUs (AMD EPYC).", "Together these used 6.2 vCPU-hours."]}}